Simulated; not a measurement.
{"material": "amorphous SiO₂/largely crystalline HfO₂ with an oxide layer of 75% U and 25% B", "family": "dipole layers between amorphous silica and largely crystalline hafnia", "design": {"dopant": "U", "codopant": "B", "share": 25}, "added_cations_1e14_per_cm2": {"B": 1.81, "U": 5.44}, "method": "Learned potentials made this structure. NEP89 quenched the two films, and PET-MAD relaxed them, and then, with every mass set to 25 u, melted the middle of the stack at 5000 K, held it at 3200 K for 4.5 ps, cooled it to 1400 K in 9 ps and then to 100 K, and relaxed it. r²SCAN at 500 eV (PAW, Γ point, dipole correction) then relaxed it for up to 12 steps, towards 0.12 eV/Å. Atoms tagged 0 stayed where the potentials put them, and those tagged 2 moved as one body. The undoped stacks' and crystalline oxides' values were calculated beforehand in the DFT code, with the same PAW files. A threshold shift is the vacuum step of a blank, which is the same stack with a layer of HfO₂, less this stack's.", "check_against_measurements": "This method missed its check: for six elements, differences between mean shifts were 0.32 V off, where 0.25 was allowed and predicting no change gives 0.44. That supports a large change's direction, and not its size. The other quantities are unchecked. No measured shift was compared for B. No measured shift was compared for U.", "limits": "There is no silicon channel, gate metal or fixed charge, and the layer was put at the interface by hand. The potentials have no explicit long-range electrostatics. PET-MAD's energies favour large dipoles more than r²SCAN's do, so it probably exaggerates differences between layers. The slab's free faces can set its gap. The melt's height is fixed by an assumed volume for each oxide, which the added thickness mostly repeats.", "note": "This is one small glass. Its step scatters from glass to glass by 0.6 to 1.2 V, depending on the layer, so only the mean of many is a prediction. A state's shares are as the DFT code divides it among the atoms, and another division would give other shares.", "zero_of_the_shifts": "The blank only adds HfO₂ to HfO₂, which should shift nothing, yet its vacuum step lies 0.26 ± 0.05 V from that of the stack with no layer, for an unknown cause. So the zero of these shifts is unsure by about that much, and those from the blank were mostly more negative than the measured ones.", "threshold_shift_of_all_cells_V": {"mean": -0.336, "standard_error": 0.064, "cells": 117, "mean_from_the_stack_with_no_layer": -0.076}, "r2SCAN": {"vacuum_step_hafnia_less_silica_eV": -1.118, "slab_gap_eV": 1.532, "highest_filled_state_shares": {"Si": 0.0, "O": 0.96, "Hf": 0.04, "U": 0.0, "B": 0.0}, "lowest_empty_state_shares": {"Si": 0.0, "O": 0.1, "Hf": 0.0, "U": 0.89, "B": 0.0}, "threshold_shift_V": 0.156, "largest_force_left_eV_per_angstrom": 0.645, "dopants": {"B": {"effective_coordination_number": 2.98, "oxygen_bond_angstrom": 1.378, "share_of_its_oxygens_on_Si": 0.0, "share_of_its_oxygens_on_Hf": 0.67}, "U": {"effective_coordination_number": 3.75, "oxygen_bond_angstrom": 1.961, "share_of_its_oxygens_on_Si": 0.17, "share_of_its_oxygens_on_Hf": 0.5}}, "Si_O_Si_bridges": 45, "oxygens_on_one_Si": 6, "O_O_bonds": 0}, "structure_from_the_learned_potentials": {"cell_angstrom": [10.5, 10.5, 30.0], "elements": "Si O Si O O Si Si O Si O O O O Si O Si O O O O Si O Si O O Si Si Si O O O O Si O O Si O O O Si O O O Si O Si O O O O O O O Si Si O O O O O O O Si Si Si O Si O O Si O O Hf Hf Hf Hf Hf O O O Hf Hf O Hf Hf O O O O O O Hf O O O O O O Hf Hf O Hf O O O O O O Hf O O O Hf O Hf O Hf Hf O O O O O Hf O Hf O O O O O Hf Hf O Hf Hf O O O O O O O O O O O O O O O U O O O O O U O O O U O U O O B B U O O O U", "tags": "11110010100100000000010111100001010100101010001010110011000111111111001122212222211122112112121211111212111212122212112122121212122112212111212211111111111111111111111111111", "positions_angstrom": [[7.142, 4.792, 9.031], [5.246, 2.286, 13.503], [1.018, 1.894, 11.015], [10.241, 1.254, 11.725], [0.617, 8.298, 5.711], [5.634, 7.336, 8.391], [4.984, 3.806, 13.082], [6.863, 6.361, 8.841], [1.114, 8.5, 11.684], [8.092, 10.269, 7.787], [0.619, 5.64, 5.846], [4.886, 7.92, 9.738], [3.835, 1.949, 5.22], [0.667, 4.243, 6.676], [4.625, 6.351, 7.565], [8.202, 0.136, 6.192], [4.425, 3.103, 7.462], [7.179, 9.641, 5.38], [0.771, 4.534, 8.275], [8.822, 2.155, 8.421], [4.677, 1.736, 8.3], [5.739, 4.287, 9.697], [8.435, 2.931, 7.054], [2.845, 9.446, 9.171], [6.52, 4.465, 12.865], [4.162, 3.971, 10.088], [2.938, 0.138, 12.53], [1.352, 7.004, 6.306], [7.817, 1.752, 6.069], [5.42, 7.312, 5.219], [9.778, 3.491, 6.354], [0.514, 9.269, 10.374], [3.579, 0.453, 5.863], [3.56, 0.195, 14.02], [2.006, 3.444, 6.244], [3.619, 8.702, 10.385], [9.753, 10.49, 5.712], [1.272, 7.04, 7.94], [1.273, 2.765, 19.308], [5.799, 8.831, 5.785], [2.485, 7.744, 11.112], [2.869, 7.014, 5.758], [2.304, 1.562, 11.986], [7.788, 0.97, 8.835], [6.238, 1.427, 8.624], [0.658, 9.84, 6.208], [8.567, 4.585, 9.802], [2.009, 0.063, 5.654], [0.4, 5.889, 10.317], [0.725, 9.852, 7.817], [8.052, 0.535, 10.352], [0.74, 4.595, 14.27], [3.978, 0.544, 7.441], [3.627, 3.347, 6.066], [9.919, 4.621, 10.749], [1.313, 1.15, 9.599], [5.976, 8.555, 7.378], [4.214, 4.76, 5.467], [7.401, 4.099, 7.577], [4.538, 7.293, 13.423], [9.562, 6.655, 17.126], [3.981, 2.366, 9.675], [8.003, 3.71, 12.958], [1.491, 5.732, 9.084], [8.697, 0.877, 11.8], [4.13, 4.034, 11.709], [1.353, 10.069, 9.246], [9.166, 4.57, 12.195], [4.566, 9.791, 5.302], [4.319, 6.324, 5.962], [7.884, 2.166, 12.406], [2.979, 5.058, 9.531], [6.822, 4.399, 23.249], [9.409, 2.646, 24.348], [4.159, 9.648, 24.341], [9.325, 4.912, 15.658], [9.411, 9.646, 24.345], [8.262, 0.899, 24.773], [5.412, 6.147, 22.765], [2.691, 6.148, 22.96], [1.575, 4.399, 23.252], [0.392, 6.096, 20.518], [8.041, 2.341, 19.209], [5.307, 2.805, 20.623], [9.408, 6.145, 24.347], [5.453, 4.402, 24.724], [6.383, 4.416, 21.072], [8.716, 10.072, 12.754], [0.202, 7.901, 24.714], [1.509, 6.318, 18.812], [4.203, 8.069, 20.671], [1.575, 7.899, 23.244], [7.386, 7.702, 13.441], [8.261, 4.399, 24.776], [2.522, 8.842, 15.996], [0.202, 4.394, 24.722], [5.719, 8.952, 15.413], [5.176, 2.101, 18.707], [2.333, 8.764, 19.738], [8.435, 5.946, 18.642], [0.304, 3.852, 16.67], [6.824, 7.894, 23.246], [3.284, 2.8, 20.369], [2.688, 2.651, 22.964], [3.632, 0.394, 16.895], [9.719, 4.576, 19.566], [10.465, 7.726, 12.444], [0.164, 2.641, 22.766], [3.015, 1.631, 18.473], [7.943, 6.145, 22.954], [1.407, 7.783, 21.164], [5.409, 2.657, 22.764], [6.825, 0.899, 23.246], [2.688, 9.649, 22.952], [0.796, 7.663, 16.967], [5.451, 0.9, 24.713], [4.412, 8.914, 16.9], [3.359, 5.862, 17.93], [8.262, 7.892, 24.773], [2.256, 2.196, 14.995], [7.938, 2.65, 22.959], [3.012, 7.902, 24.771], [9.478, 6.639, 14.607], [4.159, 2.65, 24.35], [1.592, 4.384, 21.091], [1.573, 0.898, 23.246], [4.259, 4.638, 14.286], [3.012, 0.897, 24.772], [6.734, 7.961, 21.142], [0.161, 9.65, 22.76], [5.452, 7.899, 24.717], [5.614, 9.449, 20.599], [5.495, 6.285, 20.586], [3.011, 4.402, 24.781], [4.16, 6.149, 24.35], [9.838, 3.009, 18.239], [5.411, 9.644, 22.757], [8.956, 1.412, 17.018], [1.321, 1.217, 17.359], [3.422, 7.881, 18.316], [0.168, 6.144, 22.767], [7.971, 10.086, 19.209], [0.202, 0.894, 24.72], [7.935, 9.646, 22.964], [5.534, 9.693, 18.509], [0.114, 8.859, 15.448], [6.098, 10.214, 12.879], [7.1, 5.926, 15.559], [9.336, 7.084, 19.965], [8.406, 3.616, 14.504], [3.167, 3.847, 17.174], [2.15, 4.163, 15.424], [8.201, 10.346, 15.37], [6.166, 0.964, 20.939], [6.555, 6.388, 18.946], [4.134, 5.222, 19.625], [3.037, 0.138, 19.782], [7.041, 0.898, 18.347], [4.603, 6.754, 16.493], [1.985, 6.101, 16.246], [1.644, 9.645, 12.755], [5.735, 6.666, 14.572], [8.43, 4.263, 17.373], [9.122, 8.444, 13.979], [10.35, 0.889, 15.145], [3.916, 9.916, 11.438], [9.155, 0.716, 15.835], [2.005, 3.366, 20.304], [5.994, 0.498, 14.451], [0.55, 3.422, 10.75], [0.934, 9.019, 18.355], [6.067, 1.303, 16.128], [1.793, 0.254, 15.637]]}, "structure_after_r2SCAN": {"cell_angstrom": [10.5, 10.5, 30.0], "elements": "Si O Si O O Si Si O Si O O O O Si O Si O O O O Si O Si O O Si Si Si O O O O Si O O Si O O O Si O O O Si O Si O O O O O O O Si Si O O O O O O O Si Si Si O Si O O Si O O Hf Hf Hf Hf Hf O O O Hf Hf O Hf Hf O O O O O O Hf O O O O O O Hf Hf O Hf O O O O O O Hf O O O Hf O Hf O Hf Hf O O O O O Hf O Hf O O O O O Hf Hf O Hf Hf O O O O O O O O O O O O O O O U O O O O O U O O O U O U O O B B U O O O U", "tags": "11110010100100000000010111100001010100101010001010110011000111111111001122212222211122112112121211111212111212122212112122121212122112212111212211111111111111111111111111111", "positions_angstrom": [[7.142, 4.792, 9.029], [5.218, 2.422, 13.605], [1.019, 1.877, 11.014], [10.251, 1.253, 11.767], [0.617, 8.298, 5.711], [5.634, 7.336, 8.391], [5.021, 3.912, 13.038], [6.863, 6.361, 8.841], [1.163, 8.486, 11.694], [8.092, 10.269, 7.787], [0.619, 5.64, 5.846], [4.911, 7.929, 9.745], [3.835, 1.949, 5.22], [0.667, 4.243, 6.676], [4.625, 6.351, 7.565], [8.202, 0.136, 6.192], [4.425, 3.103, 7.462], [7.179, 9.641, 5.38], [0.771, 4.534, 8.275], [8.822, 2.155, 8.421], [4.677, 1.736, 8.3], [5.74, 4.279, 9.685], [8.435, 2.931, 7.054], [2.851, 9.439, 9.185], [6.563, 4.444, 12.711], [4.161, 3.976, 10.068], [2.974, 0.155, 12.507], [1.352, 7.004, 6.306], [7.817, 1.752, 6.069], [5.42, 7.312, 5.219], [9.778, 3.491, 6.354], [0.523, 9.213, 10.381], [3.579, 0.453, 5.863], [3.574, 0.289, 14.012], [2.006, 3.444, 6.244], [3.646, 8.709, 10.389], [9.753, 10.49, 5.712], [1.272, 7.04, 7.94], [1.305, 2.984, 19.262], [5.799, 8.831, 5.785], [2.531, 7.738, 11.124], [2.869, 7.014, 5.758], [2.321, 1.566, 11.968], [7.788, 0.97, 8.835], [6.238, 1.427, 8.624], [0.658, 9.84, 6.208], [8.561, 4.58, 9.816], [2.009, 0.063, 5.654], [0.405, 5.876, 10.321], [0.725, 9.852, 7.817], [8.056, 0.546, 10.35], [1.258, 4.804, 13.799], [3.978, 0.544, 7.441], [3.627, 3.347, 6.066], [9.934, 4.593, 10.734], [1.29, 1.111, 9.612], [5.976, 8.555, 7.378], [4.214, 4.76, 5.467], [7.401, 4.099, 7.577], [4.28, 7.593, 13.636], [9.228, 6.766, 17.256], [3.978, 2.365, 9.674], [8.004, 3.669, 12.927], [1.49, 5.732, 9.076], [8.714, 0.834, 11.794], [4.125, 4.06, 11.692], [1.346, 10.036, 9.25], [9.217, 4.478, 12.2], [4.566, 9.791, 5.302], [4.319, 6.324, 5.962], [7.892, 2.082, 12.481], [2.981, 5.064, 9.514], [6.567, 4.464, 23.364], [9.154, 2.711, 24.463], [3.904, 9.713, 24.456], [8.82, 5.011, 15.798], [9.156, 9.71, 24.46], [8.008, 0.964, 24.888], [5.158, 6.212, 22.88], [2.436, 6.213, 23.075], [1.32, 4.464, 23.367], [0.178, 6.145, 20.669], [8.195, 2.259, 19.273], [5.184, 2.826, 20.775], [9.154, 6.209, 24.462], [5.198, 4.466, 24.839], [6.163, 4.481, 21.169], [8.744, 9.928, 12.599], [-0.052, 7.966, 24.829], [1.332, 6.677, 18.966], [3.865, 8.067, 20.777], [1.321, 7.964, 23.359], [7.261, 7.672, 13.482], [8.006, 4.464, 24.891], [2.289, 9.169, 16.146], [-0.053, 4.459, 24.837], [5.636, 9.093, 15.538], [5.139, 2.191, 18.817], [2.001, 8.74, 19.782], [8.219, 5.953, 18.797], [0.073, 4.088, 16.446], [6.57, 7.958, 23.361], [3.182, 2.853, 20.508], [2.433, 2.716, 23.079], [3.633, 0.638, 16.941], [9.739, 4.643, 19.483], [10.541, 7.703, 12.505], [-0.091, 2.706, 22.881], [2.929, 1.652, 18.628], [7.688, 6.21, 23.069], [1.107, 7.865, 21.288], [5.155, 2.722, 22.88], [6.571, 0.964, 23.361], [2.433, 9.714, 23.068], [0.429, 7.817, 17.039], [5.197, 0.965, 24.828], [4.314, 9.139, 17.026], [3.125, 6.134, 17.977], [8.007, 7.956, 24.888], [2.208, 2.373, 14.968], [7.683, 2.715, 23.074], [2.757, 7.967, 24.886], [9.405, 6.537, 14.582], [3.904, 2.715, 24.465], [1.45, 4.453, 21.187], [1.318, 0.963, 23.361], [4.338, 4.849, 14.204], [2.757, 0.962, 24.887], [6.384, 8.08, 21.214], [-0.094, 9.715, 22.875], [5.198, 7.964, 24.832], [5.183, 9.528, 20.746], [5.228, 6.352, 20.684], [2.757, 4.467, 24.896], [3.906, 6.214, 24.465], [9.87, 3.091, 18.138], [5.156, 9.709, 22.872], [8.872, 1.585, 16.914], [1.269, 1.414, 17.42], [3.3, 8.11, 18.371], [-0.087, 6.209, 22.882], [8.055, 10.062, 18.632], [-0.053, 0.958, 24.835], [7.68, 9.711, 23.079], [5.458, 9.821, 18.641], [-0.19, 8.851, 15.424], [6.13, 10.316, 12.941], [6.886, 6.012, 15.656], [9.02, 7.004, 20.237], [8.295, 3.644, 14.506], [3.043, 4.203, 16.998], [2.127, 4.494, 15.323], [8.163, 10.577, 15.16], [6.047, 0.988, 21.059], [6.336, 6.395, 19.076], [3.854, 5.385, 19.634], [2.916, 0.106, 19.849], [6.994, 1.0, 18.361], [4.412, 6.969, 16.537], [1.734, 6.38, 16.322], [1.694, 9.651, 12.733], [5.528, 6.88, 14.675], [8.181, 4.253, 17.53], [9.061, 8.36, 13.894], [10.364, 0.978, 15.155], [3.971, 9.922, 11.441], [9.116, 0.877, 15.744], [1.937, 3.501, 20.372], [6.015, 0.638, 14.495], [0.56, 3.395, 10.708], [0.63, 9.175, 18.425], [6.057, 1.408, 16.207], [1.867, 0.546, 15.608]]}, "run_times": ["melt and quench of 2 cells with the learned potential PET-MAD, 64 runs (173 atoms): 2,401 to 6,276 s each on 4 vCPUs (AMD EPYC, Intel Xeon).", "r²SCAN relaxation, 126 runs (173 atoms): 574 to 7,458 s each on 16 vCPUs (AMD EPYC, Intel Xeon).", "HSE06 single point, 4 runs (173 atoms): 693 to 2,666 s each on 16 vCPUs (AMD EPYC, Intel Xeon)."]}